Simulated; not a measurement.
{"formula": "BiCuSnS4", "space_group": "Imma", "property": "Mössbauer parameters", "of": {"nucleus": "119Sn"}, "method": {"name": "r²SCAN", "program": "dft", "known_error": "In our tests its isomer shifts missed 27 measured ones by 0.12 mm/s on average, and its splittings were typically a quarter off, and too large for tin(II)."}, "notes": ["The parameters are for atoms at rest. Velocities are for the γ ray of 23.87 keV. The splitting has the sign of eQVzz, for the excited level's tabulated quadrupole moment Q of −132 mb (Stone, IAEA, INDC(NDS)-0833, 2021).", "The isomer shift is against CaSnO₃ or SnO₂, from the density at the nucleus by a straight line that is fitted to the measured shifts of 27 sites. How well it ranks similar crystals hasn't been tested.", "Spin–orbit coupling is left out, which can move the gradients at and beside Bi and Sn. In our tests it moved some heavy elements' by next to nothing, and Bi's in Bi₂Se₃ by over half.", "The remaining notes are on the crystal's structure and ground state.", "r²SCAN puts Cu's and Ag's filled d levels too high, so such a compound's gap is typically 0.6 to 1.1 eV too narrow, and can close."], "structure": {"cell": {"a": 7.62, "b": 7.738, "c": 10.723}, "sites": [["Bi", "4c", 0.25, 0.25, 0.25], ["Cu", "4e", 0, 0.25, 0.6331], ["Sn", "4a", 0, 0, 0], ["S", "8h", 0, 0.0107, 0.7598], ["S", "8i", 0.239, 0.25, 0.9893]], "relaxed_in": "r²SCAN", "starting_structure": "a calculated one from the Alexandria database"}, "values": {"sites": {"Sn": {"isomer_shift_mm_per_s": 1.45, "quadrupole_splitting_mm_per_s": 0.45, "Vzz_1e21_V_per_m2": -5.4, "asymmetry": 0.3, "Vzz_axis": "along c (towards a neighbouring S)"}}}, "ground_state": {"method": "r²SCAN", "program": "dft", "energy_above_hull_meV_per_atom": 57, "magnetic_order": "none"}, "notes_on_the_results": {"notes": ["By Löwdin's projections, Sn's valence shell holds 1.27 s and 1.94 p electrons, of which the p orbital along the axis of Vzz holds 0.66 electrons, and the two across it 0.64 each on average. These counts move charge from anions to cations, so they compare only between sites with like neighbours, and to about 0.03 electron. In our tests an imbalance of under 0.2 electron followed the gradient poorly. In a few test crystals an s electron was worth about +3.6 mm/s of shift, and a p electron −0.4.", "The remaining notes are on the crystal's structure and ground state.", "Spin–orbit coupling takes the ground state's density of states at the Fermi level from 0.03 to 0.09 per eV per atom."]}, "run_times": {"this_property": ["r²SCAN single point with electric field gradients, 2 runs (14 atoms): 12 s (300 k-points) and 17 s (576 k-points) on 16 vCPUs (AMD EPYC).", "r²SCAN single point (14 atoms, 300 k-points): 16 s on 16 vCPUs (AMD EPYC).", "Together these used 12 vCPU-minutes."]}}